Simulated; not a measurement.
{"formula": "Fe2NbTe3", "space_group": "P2_1/m", "property": "Bader charges", "method": {"name": "r²SCAN+rVV10, with Bader's analysis of the density", "program": "our DFT code", "known_error": "In our tests on over 100 crystals, our DFT code's and VASP's mean charges of an element differed by 0.01 e in the median, and by about 0.3 e at most, in perchlorates, where our DFT code's match a calculation with all the electrons."}, "notes": ["Sites are numbered by element in the order of the structure's list, and are given only where an element's atoms differ by 0.05 e or more.", "A Bader charge is not an oxidation state: in a salt it's usually smaller, and in an alloy it also counts how the atoms share the space.", "Our own script averages the atoms' charges, and gives any maximum of the density on a bond between two like atoms of a non-metal or metalloid to those atoms.", "Electrons between the atoms, as in an electride, count as an atom's unless the density has a maximum there.", "The values leave out spin–orbit coupling.", "The remaining notes are on the crystal's structure and ground state.", "r²SCAN+rVV10 can give a metal moments that are too large, or that the real one lacks, and can choose the wrong order.", "r²SCAN puts the magnetic metals Cr, Fe and Co too low in energy beside many of their compounds, so this crystal's energy above the hull may be too high."], "caution": "The crystal's structure or ground state is in some doubt; see the notes after the results.", "structure": {"cell": {"a": 7.885, "b": 3.692, "c": 10.427, "beta": 107.5}, "sites": [["Fe", "2e", 0.0354, 0.25, 0.4404], ["Fe", "2e", 0.5891, 0.25, 0.0853], ["Nb", "2e", 0.2381, 0.25, 0.7101], ["Te", "2e", 0.5982, 0.25, 0.8349], ["Te", "2e", 0.7133, 0.25, 0.49], ["Te", "2e", 0.939, 0.25, 0.1734]], "relaxed_in": "r²SCAN+rVV10", "starting_structure": "a calculated one from the Alexandria database"}, "values": {"mean_charges_e": {"Fe": 0.26, "Nb": 1.13, "Te": -0.55}, "charges_of_unlike_sites_e": {"Fe1": 0.2, "Fe2": 0.32, "Te1": -0.52, "Te2": -0.54, "Te3": -0.58}, "mean_basin_volumes_Å3": {"Fe": 13.1, "Nb": 15.2, "Te": 34.4}}, "ground_state": {"method": "r²SCAN+rVV10", "program": "our DFT code", "energy_above_hull_meV_per_atom": 21, "magnetic_order": "ferrimagnetic", "kind_of_order_is_decided_in_this_method": false}, "notes_on_the_results": {"notes": ["The remaining notes are on the crystal's structure and ground state.", "The magnetic order is undecided, since the lowest states are too close to rank with confidence."]}, "run_times": {"this_property": ["Our DFT code, r²SCAN+rVV10 single point with Bader charges (12 atoms, 336 k-points, spin-polarised): 1.8 min on 16 vCPUs (AMD EPYC)."]}}